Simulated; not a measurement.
{"fragment": "SiHI2", "formula": "SiHI2", "covered_by": "Rh*, 32 in the cell, or 20.2 a nm²", "face": "MnP-type RhSi(011)", "about": "Part of a network of reactions for the thermal atomic layer deposition of RhSi on itself. The slab was cut from the crystal at rev-vdW-DF2's lattice (a = 5.570, b = 3.107, c = 6.393 Å), and is 7.0 Å thick, with its lowest 50% of atoms held and Si outermost. In rev-vdW-DF2 it had the lowest surface energy of 38 endings of 9 low-index faces that aren't polar, each in its smallest cell, at chemical potentials midway between those of the film's equilibria with its two neighbouring solids. In rev-vdW-DF2's tests of this slab with Cl, CO and an adatom, a finer k-mesh than the energies' moved an energy of adsorption by up to 0.02 eV (1.2%), and more held layers by 0.05 eV (3.8%), where the percentages are of those energies' mean size. The film is taken to be this form of the crystal, though it may grow in another, or be amorphous.", "method": "Plane-wave PAW DFT in our DFT code. rev-vdW-DF2 made the structures and vibrations, from starts that learned potentials proposed, and r²SCAN+rVV10, optB88-vdW and RPBE are single points on those structures. optB88-vdW is close kin to rev-vdW-DF2, so their agreement shows little. RPBE has no dispersion, so it binds large fragments too weakly, to the slab and to each other. A star marks what is adsorbed. Energies are electronic, with no zero-point energy unless they say so. PET-MAD ran with D3 dispersion. The slab is Rh48Si48, with its lowest 48 atoms held, in a cell of 1.58 nm² by 25 Å, with a dipole correction. Its k-mesh is 2×2 shifted for structures and 2×2 shifted for energies, which are extrapolated from a Gaussian smearing of 0.2 eV. Each energy had a search for lower electronic states. rev-vdW-DF2's also tested for a magnet, and the other methods have spin only where it found one. In a bond or a structure the slab's atoms are marked (s) and the layer's (l), and z is from the slab's highest atom under the layer alone. Atoms count as bonded within 1.22 times the sum of their covalent radii plus 0.1 Å, and hollows of different stacking aren't told apart. The layer serves as the surface. Its atoms stay near their places in the lowest arrangement found in which all touch the slab, and none of the slab's moves by over about 1.8 Å. Each energy is taken against that layer alone. Whatever the equation names is added to the whole layer. Whether such a layer would form, or last at a process's temperature, isn't tested here.", "the_layer_alone_in_rev-vdW-DF2": {"copies_by_their_bonds": {"Rh to 4 Rh and 2 Si": 8, "Rh to 1 Rh and 2 Si": 8, "Rh to 1 Si": 8, "Rh to 1 Rh and 1 Si": 8}, "contacts_of_bonding_length_between_copies": {"Rh–Rh": 96}, "it_rebuilds_the_face": "It moves atoms of the slab by up to about 0.8 Å."}, "known_errors": ["Against 9 binding energies of H, O and small molecules on Ru, Rh and Ir, derived from measurements, the mean absolute error was 0.33 eV (29% of the mean size) in rev-vdW-DF2, 0.49 (43%) in r²SCAN+rVV10, 0.33 (29%) in optB88-vdW and 0.29 (25%) in RPBE. In rev-vdW-DF2, all of them were too strong. RPBE's error is mostly that of NH₃ and two alkanes, which it binds too weakly or not at all. In rev-vdW-DF2, 7 differences between them of over 0.2 eV (0.61 on average) were 25% off, and 100% had the right sign. So rev-vdW-DF2 missed our pass mark (0.2 eV and 25%, with differences under 50% off and 85% right in sign). Trends between faces are barely tested. No measured case had a halogen, a precursor or a large ligand, or was on Mo or a compound.", "That check is of clean faces. Among spectators only two values were checked, water's binding among O on Ru and CO's barrier to burning among O on Rh (with 0.44 of a layer, against the measured 0.5), and the mean absolute error was 0.18 eV (20% of the mean size) in rev-vdW-DF2, 0.33 (37%) in r²SCAN+rVV10, 0.18 (21%) in optB88-vdW and 0.27 (30%) in RPBE. These are too few for a pass.", "A lower arrangement may exist. A fragment that is no step's reactant has seldom had such a start.", "Of 161 random states and tops on covered faces, a search twice as long from another seed found one lower by over 0.1 eV for 29 (18%), by 1.12 eV at most, and only a higher one for 25. It found one for 1 of the 2 that had none.", "In 14 random cases with no spin in the narrower cells, VASP's r²SCAN+rVV10 gave the saddles' heights over their two ends within 0.008 eV of this program's on average (1.0% of their mean size), and 0.04 eV at worst."], "search": "The learned potential PET-MAD relaxed 112 starts, and then 64 changes to the lowest. Another learned potential relaxed the lowest again, with more starts. DFT relaxed 2 of the proposed structures.", "outcome": "No minimum was found in which it and the layer both stay whole. In rev-vdW-DF2 the lowest of the starts that broke gave SiI* + H* + I*.", "run_times": ["a search for a fragment's layers with the learned potential PET-MAD (132 atoms): 3,037 s on 16 vCPUs (AMD EPYC).", "anneals by molecular dynamics, and relaxations with a learned potential, and not DFT (128 atoms): 124 s on one shared H100.", "relaxations with a learned potential, and not DFT, 2 runs (128 to 132 atoms): 2 to 30 s each on one shared H100.", "rev-vdW-DF2 relaxation of a slab in our DFT code, 6 runs (128 to 132 atoms): 249 to 1,054 s each on 16 vCPUs (AMD EPYC, Intel Xeon).", "rev-vdW-DF2 single point on a slab in our DFT code, with a search for lower electronic states, 3 runs (128 atoms): 186 to 589 s each on 16 vCPUs (AMD EPYC, Intel Xeon).", "a search for a fragment's poses with the learned potential PET-MAD (132 atoms): 1,037 s on 16 vCPUs (AMD EPYC).", "r²SCAN+rVV10 single point on a slab in our DFT code, with a search for lower electronic states (128 atoms): 221 s on 16 vCPUs (AMD EPYC).", "optB88-vdW single point on a slab in our DFT code, with a search for lower electronic states (128 atoms): 86 s on 16 vCPUs (Intel Xeon).", "RPBE single point on a slab in our DFT code, with a search for lower electronic states (128 atoms): 82 s on 16 vCPUs (Intel Xeon)."]}